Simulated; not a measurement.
{"material": "amorphous SiO₂/largely crystalline HfO₂ with an oxide layer of 75% Sr and 25% Mo", "family": "dipole layers between amorphous silica and largely crystalline hafnia", "design": {"dopant": "Sr", "codopant": "Mo", "share": 25}, "added_cations_1e14_per_cm2": {"Mo": 1.81, "Sr": 5.44}, "method": "Learned potentials made this structure. NEP89 quenched the two films, and PET-MAD relaxed them, and then, with every mass set to 25 u, melted the middle of the stack at 5000 K, held it at 3200 K for 4.5 ps, cooled it to 1400 K in 9 ps and then to 100 K, and relaxed it. r²SCAN at 500 eV (PAW, Γ point, dipole correction) then relaxed it for up to 12 steps, towards 0.12 eV/Å. Atoms tagged 0 stayed where the potentials put them, and those tagged 2 moved as one body. The undoped stacks' and crystalline oxides' values were calculated beforehand in the DFT code, with the same PAW files. A threshold shift is the vacuum step of a blank, which is the same stack with a layer of HfO₂, less this stack's.", "check_against_measurements": "This method missed its check: for six elements, differences between mean shifts were 0.32 V off, where 0.25 was allowed and predicting no change gives 0.44. That supports a large change's direction, and not its size. The other quantities are unchecked. No measured shift was compared for Mo. Measured with Sr alone, in other stacks: the most negative of five caps of unknown dose (Kirsch et al., Applied Physics Letters, 2008), whose shifts were 0.25 to 0.6 V in size (Sivasubramani et al., VLSI Symposium 2007).", "limits": "There is no silicon channel, gate metal or fixed charge, and the layer was put at the interface by hand. The potentials have no explicit long-range electrostatics. PET-MAD's energies favour large dipoles more than r²SCAN's do, so it probably exaggerates differences between layers. The slab's free faces can set its gap. The melt's height is fixed by an assumed volume for each oxide, which the added thickness mostly repeats.", "note": "This is one small glass. Its step scatters from glass to glass by 0.6 to 1.2 V, depending on the layer, so only the mean of many is a prediction. A state's shares are as the DFT code divides it among the atoms, and another division would give other shares.", "zero_of_the_shifts": "The blank only adds HfO₂ to HfO₂, which should shift nothing, yet its vacuum step lies 0.26 ± 0.05 V from that of the stack with no layer, for an unknown cause. So the zero of these shifts is unsure by about that much, and those from the blank were mostly more negative than the measured ones.", "threshold_shift_of_all_cells_V": {"mean": -0.851, "standard_error": 0.081, "cells": 127, "mean_from_the_stack_with_no_layer": -0.588}, "r2SCAN": {"vacuum_step_hafnia_less_silica_eV": -0.62, "slab_gap_eV": 2.562, "highest_filled_state_shares": {"O": 0.96, "Si": 0.01, "Hf": 0.03, "Sr": 0.0, "Mo": 0.0}, "lowest_empty_state_shares": {"O": 0.39, "Si": 0.01, "Hf": 0.01, "Sr": 0.01, "Mo": 0.58}, "threshold_shift_V": -1.024, "largest_force_left_eV_per_angstrom": 0.1, "dopants": {"Mo": {"effective_coordination_number": 4.33, "oxygen_bond_angstrom": 1.816, "share_of_its_oxygens_on_Si": 0.22, "share_of_its_oxygens_on_Hf": 0.44}, "Sr": {"effective_coordination_number": 5.28, "oxygen_bond_angstrom": 2.549, "share_of_its_oxygens_on_Si": 0.59, "share_of_its_oxygens_on_Hf": 0.52}}, "Si_O_Si_bridges": 39, "oxygens_on_one_Si": 18, "O_O_bonds": 0}, "structure_from_the_learned_potentials": {"cell_angstrom": [10.5, 10.5, 29.0], "elements": "O Si Si O O Si Si O O Si O O Si O O O O O Si O O O O O O O O O Si O O Si O O O Si Si O O O Si O O O Si O O Si O O Si Si Si O Si O O O O Si O O Si Si Si O Si Si O O O O O O Hf O Hf Hf O O O O Hf Hf O Hf O O O O O O Hf Hf O O Hf Hf O O Hf O O Hf Hf O O O O Hf Hf O O Hf O O Hf O O O O O Hf O O Hf O Hf O Hf O O O O Hf O O O Hf O O O O Hf O Sr Mo O O O Sr Sr Sr Sr O O O O Sr O Mo O O O", "tags": "01110100000101101000111101010101000000001111011110100011100101011101100111221122212122111222121122112212222111121121112212121211122222121122112111111111111111111111", "positions_angstrom": [[0.079, 10.281, 7.497], [1.087, 3.177, 16.472], [2.612, 6.555, 14.566], [1.382, 3.509, 9.628], [1.404, 2.57, 7.294], [6.88, 3.535, 8.855], [5.028, 10.358, 6.862], [2.867, 2.865, 5.183], [10.083, 4.404, 7.517], [9.795, 4.608, 5.906], [2.537, 8.238, 8.266], [0.893, 10.047, 14.632], [1.362, 2.436, 5.672], [9.865, 10.37, 12.281], [5.877, 0.114, 10.805], [9.0, 10.304, 5.338], [9.771, 8.331, 13.96], [5.268, 10.115, 8.441], [1.043, 3.939, 8.093], [8.203, 4.44, 5.554], [10.394, 9.187, 9.516], [5.808, 5.95, 11.436], [2.577, 3.673, 11.97], [1.51, 8.888, 12.32], [4.459, 1.349, 6.558], [1.225, 1.514, 11.307], [0.972, 0.906, 5.282], [5.803, 7.995, 9.867], [0.024, 10.211, 5.86], [0.402, 2.099, 17.514], [4.045, 9.175, 6.329], [5.198, 1.65, 10.858], [6.815, 3.069, 7.338], [0.403, 8.743, 5.339], [2.076, 5.134, 7.698], [9.358, 0.05, 8.55], [3.682, 5.298, 7.92], [0.218, 3.483, 5.145], [10.279, 6.094, 5.456], [7.656, 1.917, 5.219], [4.835, 6.762, 10.491], [3.61, 7.533, 11.25], [10.357, 3.238, 15.406], [3.66, 1.881, 10.32], [0.621, 7.326, 6.079], [4.168, 5.628, 9.445], [5.461, 2.129, 12.353], [6.271, 9.565, 9.571], [7.863, 9.481, 9.27], [2.228, 7.192, 5.868], [2.055, 7.494, 11.693], [4.264, 2.882, 6.029], [7.805, 0.562, 6.083], [8.265, 0.832, 7.628], [10.112, 1.237, 11.33], [6.126, 2.526, 9.787], [7.588, 4.826, 9.266], [6.435, 10.212, 6.079], [4.238, 3.925, 7.287], [6.972, 3.898, 15.341], [4.31, 6.599, 7.167], [1.214, 7.153, 10.315], [3.308, 7.849, 6.877], [2.268, 2.665, 10.781], [0.972, 8.122, 8.943], [9.565, 1.112, 9.79], [7.058, 3.302, 5.767], [0.286, 9.422, 13.269], [6.752, 10.173, 19.625], [5.545, 3.432, 5.15], [0.199, 7.421, 7.663], [9.321, 2.349, 12.158], [9.503, 3.723, 20.266], [2.429, 2.597, 15.759], [4.177, 3.812, 22.329], [0.295, 3.815, 23.804], [4.954, 9.197, 19.587], [9.901, 8.818, 16.086], [5.592, 5.567, 21.846], [3.062, 5.562, 22.041], [2.737, 0.31, 23.852], [0.669, 8.848, 17.691], [6.84, 2.061, 23.43], [7.825, 6.12, 17.639], [8.314, 5.562, 22.042], [6.841, 9.06, 23.43], [3.914, 5.898, 17.844], [1.538, 0.708, 19.648], [5.368, 3.894, 15.547], [7.986, 7.31, 23.853], [5.546, 3.815, 23.801], [5.59, 2.065, 21.844], [0.389, 5.25, 19.666], [1.592, 9.059, 23.431], [5.491, 8.972, 17.626], [1.636, 4.496, 17.236], [1.591, 5.561, 23.432], [4.178, 7.312, 22.331], [6.335, 6.978, 16.143], [3.391, 8.813, 16.436], [1.591, 2.061, 23.43], [0.295, 0.314, 23.803], [9.58, 5.627, 18.295], [9.428, 3.812, 22.33], [9.427, 7.313, 22.33], [0.295, 7.316, 23.806], [0.34, 2.066, 21.846], [2.974, 5.003, 14.846], [9.638, 10.485, 20.07], [2.382, 7.458, 17.641], [5.179, 5.623, 19.638], [3.064, 9.061, 22.042], [7.933, 4.268, 16.564], [3.666, 4.145, 16.667], [7.987, 0.31, 23.852], [8.942, 6.784, 15.636], [8.973, 2.029, 16.466], [4.3, 3.829, 20.237], [2.736, 7.308, 23.854], [3.063, 2.063, 22.04], [5.64, 9.678, 14.922], [8.313, 9.062, 22.041], [0.983, 9.166, 19.74], [2.737, 3.811, 23.855], [9.668, 7.645, 20.24], [9.427, 0.312, 22.328], [4.239, 0.529, 20.199], [3.031, 2.166, 19.651], [8.553, 1.892, 18.37], [4.176, 0.312, 22.329], [5.545, 0.316, 23.802], [0.342, 5.566, 21.847], [8.313, 2.063, 22.04], [5.544, 7.315, 23.805], [8.174, 8.798, 19.452], [0.342, 9.065, 21.846], [4.385, 7.362, 20.276], [2.911, 8.995, 18.976], [6.842, 5.561, 23.431], [5.592, 9.065, 21.847], [8.548, 8.329, 17.569], [1.449, 3.442, 19.689], [7.987, 3.811, 23.854], [10.301, 1.962, 19.534], [7.262, 5.013, 14.13], [7.44, 0.788, 13.21], [8.326, 6.591, 13.921], [6.861, 7.226, 19.301], [7.315, 7.751, 13.166], [1.583, 7.104, 15.708], [0.448, 4.002, 13.133], [4.687, 4.433, 13.001], [6.492, 2.193, 19.547], [8.074, 6.858, 10.472], [7.484, 2.377, 15.017], [4.066, 7.317, 14.565], [1.526, 6.901, 19.386], [9.366, 5.963, 12.638], [3.023, 0.358, 15.234], [6.605, 4.766, 18.667], [5.152, 8.338, 15.936], [3.94, 2.563, 17.95], [1.955, 6.481, 13.007], [9.047, 0.117, 15.944]]}, "structure_after_r2SCAN": {"cell_angstrom": [10.5, 10.5, 29.0], "elements": "O Si Si O O Si Si O O Si O O Si O O O O O Si O O O O O O O O O Si O O Si O O O Si Si O O O Si O O O Si O O Si O O Si Si Si O Si O O O O Si O O Si Si Si O Si Si O O O O O O Hf O Hf Hf O O O O Hf Hf O Hf O O O O O O Hf Hf O O Hf Hf O O Hf O O Hf Hf O O O O Hf Hf O O Hf O O Hf O O O O O Hf O O Hf O Hf O Hf O O O O Hf O O O Hf O O O O Hf O Sr Mo O O O Sr Sr Sr Sr O O O O Sr O Mo O O O", "tags": "01110100000101101000111101010101000000001111011110100011100101011101100111221122212122111222121122112212222111121121112212121211122222121122112111111111111111111111", "positions_angstrom": [[0.079, 10.281, 7.497], [1.278, 3.343, 16.048], [2.773, 6.731, 14.263], [1.419, 3.534, 9.619], [1.404, 2.57, 7.294], [6.961, 3.542, 8.851], [5.028, 10.358, 6.862], [2.867, 2.865, 5.183], [10.083, 4.404, 7.517], [9.795, 4.608, 5.906], [2.537, 8.238, 8.266], [1.034, 10.23, 14.322], [1.362, 2.436, 5.672], [9.909, 10.552, 12.09], [5.968, 0.104, 10.754], [9.0, 10.304, 5.338], [9.898, 8.499, 13.632], [5.268, 10.115, 8.441], [1.043, 3.939, 8.093], [8.203, 4.44, 5.554], [10.379, 9.188, 9.498], [5.889, 6.031, 11.348], [2.681, 3.583, 11.891], [1.631, 9.062, 12.036], [4.459, 1.349, 6.558], [1.377, 1.403, 11.08], [0.972, 0.906, 5.282], [5.908, 7.988, 9.715], [0.024, 10.211, 5.86], [0.533, 2.305, 17.089], [4.045, 9.175, 6.329], [5.263, 1.623, 10.813], [6.815, 3.069, 7.338], [0.403, 8.743, 5.339], [2.076, 5.134, 7.698], [9.358, 0.05, 8.55], [3.682, 5.298, 7.92], [0.218, 3.483, 5.145], [10.279, 6.094, 5.456], [7.656, 1.917, 5.219], [4.917, 6.809, 10.392], [3.692, 7.677, 11.033], [10.559, 3.429, 14.973], [3.776, 1.888, 10.16], [0.621, 7.326, 6.079], [4.202, 5.623, 9.43], [5.387, 2.013, 12.347], [6.327, 9.572, 9.516], [7.921, 9.509, 9.204], [2.228, 7.192, 5.868], [2.148, 7.628, 11.493], [4.264, 2.882, 6.029], [7.805, 0.562, 6.083], [8.265, 0.832, 7.628], [10.237, 1.393, 11.164], [6.263, 2.555, 9.853], [7.658, 4.859, 9.188], [6.435, 10.212, 6.079], [4.238, 3.925, 7.287], [7.117, 4.096, 14.964], [4.31, 6.599, 7.167], [1.233, 7.156, 10.223], [3.308, 7.849, 6.877], [2.373, 2.621, 10.671], [0.974, 8.151, 8.907], [9.615, 1.204, 9.669], [7.058, 3.302, 5.767], [0.403, 9.601, 12.981], [6.835, 10.453, 19.096], [5.545, 3.432, 5.15], [0.199, 7.421, 7.663], [9.597, 2.627, 11.91], [9.616, 4.05, 19.79], [2.643, 2.767, 15.39], [4.292, 4.135, 21.858], [0.41, 4.138, 23.333], [5.026, 9.519, 19.138], [10.006, 9.075, 15.703], [5.707, 5.89, 21.376], [3.177, 5.885, 21.57], [2.852, 0.634, 23.381], [0.77, 9.123, 17.273], [6.955, 2.384, 22.959], [7.947, 6.369, 17.194], [8.429, 5.886, 21.571], [6.956, 9.384, 22.959], [4.026, 6.2, 17.41], [1.637, 1.01, 19.24], [5.529, 4.074, 15.231], [8.101, 7.634, 23.382], [5.66, 4.138, 23.331], [5.704, 2.388, 21.373], [0.53, 5.536, 19.19], [1.706, 9.383, 22.96], [5.575, 9.09, 17.212], [1.782, 4.67, 16.832], [1.706, 5.884, 22.961], [4.293, 7.636, 21.86], [6.484, 7.227, 15.646], [3.517, 9.13, 15.922], [1.706, 2.384, 22.959], [0.41, 0.638, 23.332], [9.714, 5.94, 17.836], [9.543, 4.135, 21.859], [9.542, 7.637, 21.859], [0.41, 7.64, 23.335], [0.455, 2.389, 21.375], [3.173, 5.197, 14.526], [9.724, 10.786, 19.61], [2.542, 7.795, 17.242], [5.32, 5.943, 19.19], [3.178, 9.384, 21.571], [8.132, 4.466, 16.143], [3.832, 4.38, 16.346], [8.102, 0.634, 23.381], [9.071, 6.973, 15.27], [9.126, 2.286, 16.022], [4.399, 4.17, 19.78], [2.851, 7.632, 23.383], [3.178, 2.387, 21.57], [5.76, 9.947, 14.508], [8.428, 9.386, 21.571], [1.075, 9.481, 19.303], [2.852, 4.134, 23.384], [9.796, 7.978, 19.773], [9.542, 0.636, 21.858], [4.35, 0.842, 19.753], [3.133, 2.457, 19.241], [8.67, 2.179, 17.914], [4.291, 0.636, 21.858], [5.66, 0.64, 23.331], [0.457, 5.89, 21.376], [8.428, 2.386, 21.569], [5.659, 7.638, 23.334], [8.266, 9.08, 18.997], [0.456, 9.388, 21.375], [4.5, 7.677, 19.801], [3.019, 9.346, 18.519], [6.957, 5.884, 22.96], [5.707, 9.388, 21.376], [8.613, 8.612, 17.116], [1.556, 3.728, 19.25], [8.102, 4.134, 23.383], [10.401, 2.262, 19.092], [7.328, 5.24, 13.771], [7.532, 0.639, 13.159], [8.349, 6.833, 13.605], [7.038, 7.438, 18.897], [7.428, 8.079, 12.844], [1.747, 7.294, 15.379], [0.54, 4.338, 12.789], [4.796, 4.435, 12.782], [6.554, 2.486, 19.019], [8.224, 6.971, 10.212], [7.619, 2.595, 14.585], [4.195, 7.532, 14.151], [1.654, 7.204, 18.944], [9.38, 6.2, 12.318], [3.258, 0.632, 14.478], [6.649, 5.026, 18.121], [5.258, 8.575, 15.489], [4.136, 2.805, 17.592], [2.027, 6.613, 12.765], [9.106, 0.357, 15.452]]}, "run_times": ["melt and quench of 2 cells with the learned potential PET-MAD, 64 runs (164 atoms): 2,013 to 4,847 s each on 4 vCPUs (AMD EPYC, Intel Xeon).", "r²SCAN relaxation, 128 runs (164 atoms): 104 to 1,006 s each on 16 vCPUs (AMD EPYC, Intel Xeon).", "HSE06 single point, 4 runs (164 atoms): 482 to 941 s each on 16 vCPUs (AMD EPYC, Intel Xeon)."]}